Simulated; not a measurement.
{"formula": "Rb2BaUSe4", "space_group": "P2/m", "property": "orbital make-up of the electronic states", "method": {"name": "r²SCAN+rVV10, with Löwdin's projections of the states", "program": "our DFT code", "known_error": "In our tests on 61 crystals, our DFT code and VASP agreed within 0.05 eV on a centre and 1 point on a share nine times in ten, but another choice of orbitals often changes a share by 10 to 60% of itself, and typically moves a centre by 0.1 eV, or by 0.3 for an early metal's d and 0.7 for a metal's p."}, "notes": ["Our DFT code projects the states on free atoms' orbitals, made orthogonal by Löwdin's method, and our own script averages over energy, so counts and shares are approximate.", "A shell's centre is the mean energy of the middle 80% of its filled states, over all its element's atoms, and its marks are the means around their 10% and 90% points. Its count includes its share of the bonds, so a formally empty shell has one too.", "Energies are from the valence-band top, and states are counted down to −12 eV, or −17 for Rb 4p, Ba 5p, U 6d and Se 4p. A shell may have gaps between its marks, so its centre is a mean and needn't be a level. Weight in a distant band can pull a mark far out, and the centre too.", "In reality the 5f states of U are much changed by spin–orbit coupling and by correlation, which are left out, so their figures are only a rough guide.", "The shares of the highest filled and the lowest empty state are means over any states that are degenerate with them. Those within 0.3 eV can differ, since a flatter band nearby can outweigh that state.", "The rest of the states lies in shells that aren't named, such as most elements' outer s, or in no orbital, as between the atoms. Most metals' empty p shells aren't projected on, so their neighbours' counts and shares take in part of that weight.", "The empty d shell of Ba is projected on for the shares, and not for the counts.", "The d shells of Ba and U are wide enough to take in part of the neighbours' states, so their weight in the filled states can be too high.", "These states are calculated without spin–orbit coupling, which would split Ba 5p, Rb 4p and Se 4p.", "The remaining notes are on the crystal's structure and ground state.", "A partly filled 5f shell has several states in r²SCAN, and a calculation can end in one that is up to 0.1 eV per atom above the lowest, with another gap and another ranking of the magnetic orders.", "The ground state's moments on uranium are the spins alone, without the orbital moments that spin–orbit coupling brings. The real moments on uranium, and their order, may be quite different, or they may vanish.", "r²SCAN puts the filled 5f levels of uranium too high and the empty ones too low, so the real gap may be much wider than r²SCAN's.", "r²SCAN+rVV10 can choose the wrong magnetic order, or give one to a crystal that really has none."], "caution": "The crystal's structure or ground state is in some doubt; see the notes after the results.", "values": {"filled_shells": {"Rb 4p": {"electrons_per_atom": 6.0, "centre_eV": -11.34, "lower_mark_eV": -12.0, "upper_mark_eV": -10.7}, "Ba 5p": {"electrons_per_atom": 6.0, "centre_eV": -12.77, "lower_mark_eV": -13.4, "upper_mark_eV": -11.6}, "U 6d": {"electrons_per_atom": 2.3, "centre_eV": null, "lower_mark_eV": null, "upper_mark_eV": -2.0}, "U 5f": {"electrons_per_atom": 2.9, "centre_eV": -0.82, "lower_mark_eV": -2.0, "upper_mark_eV": -0.2}, "Se 4p": {"electrons_per_atom": 4.9, "centre_eV": -2.11, "lower_mark_eV": -3.1, "upper_mark_eV": -1.3}}, "shares_within_0.3_eV_of_the_valence_band_top_percent": {"U 5f": 82, "Se 4p": 13, "U 6d": 2, "Ba 5d": 1, "the rest": 2}, "shares_within_0.3_eV_of_the_conduction_band_bottom_percent": {"U 5f": 77, "Se 4p": 13, "Ba 5d": 5, "the rest": 4}, "shares_of_the_highest_filled_state_percent": {"U 5f": 78, "Se 4p": 21, "the rest": 1}, "shares_of_the_lowest_empty_state_percent": {"U 5f": 81, "Ba 5d": 9, "Se 4p": 7, "the rest": 3}, "other_spins_edge_below_the_valence_band_top_eV": 0.94, "other_spins_edge_above_the_conduction_band_bottom_eV": 0.99, "top_and_bottom_have_opposite_spins": false}, "structure": {"cell": {"a": 7.884, "b": 4.452, "c": 8.247, "beta": 108}, "sites": [["Rb", "1a", 0, 0, 0], ["Rb", "1e", 0.5, 0.5, 0], ["Ba", "1f", 0, 0.5, 0.5], ["U", "1g", 0.5, 0, 0.5], ["Se", "2m", 0.2759, 0, 0.706], ["Se", "2n", 0.2926, 0.5, 0.3002]], "relaxed_in": "r²SCAN+rVV10", "starting_structure": "a calculated one from the Alexandria database"}, "ground_state": {"method": "r²SCAN+rVV10", "program": "our DFT code", "energy_above_hull_meV_per_atom": 11, "magnetic_order": "ferromagnetic", "kind_of_order_is_decided_in_this_method": false}, "notes_on_the_results": {"notes": ["Part of U 6d lies far down, among the s bands, which pull its lower mark down to −12.4 eV, and can pull its centre too, which comes out at −3.87 eV, so neither is given as a value.", "The highest energy at which Rb 4p holds most of the states is −10.45 eV, and the next band begins 6.65 eV above that. The highest energy at which Ba 5p holds most of the states is −12.65 eV, with no empty range between that and the next filled states.", "The remaining notes are on the crystal's structure and ground state.", "The magnetic order is undecided, since the lowest states are too close to rank with confidence."]}, "run_times": {"this_property": ["Our DFT code, r²SCAN+rVV10 single point with density of states, 2 runs (8 atoms, 112 k-points, 728-point k-mesh for the density of states, spin-polarised): 2.6 to 4.0 min each on 16 vCPUs.", "Of these, the runs added for the analysis of the shells (methods run: r²SCAN+rVV10) used 42 vCPU-minutes.", "Of these, the runs added for the analysis of the band edges (methods run: r²SCAN+rVV10) used 63 vCPU-minutes.", "A calculation may also rest on runs that weren't added for it."]}}